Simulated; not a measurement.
{"formula": "Sr2MnPt3Si4", "space_group": "P-4m2", "property": "magnetocrystalline anisotropy and orbital moments", "method": {"name": "r²SCAN with spin–orbit coupling, in the projected form, by second variation, summed by tetrahedra", "program": "dft", "known_error": "On 20 ferromagnetic metals in our tests, given their measured structures and orders, it had the measured easy direction for 16 and the anisotropy constant within a factor of two for 10, but another order can reverse its sign. r²SCAN has no unique form for spins that can tilt. On 60 random magnets with small cells, in the DFT code but with smearing, older PAW data and coarser k-meshes, the spin–orbit part in its multicollinear form, which we trust less, differed from the projected form's by a median of 21%, and had the other sign for 6. In the projected form, second variation came within 10% of self-consistent runs for 56 of the 58 of those that had both."}, "notes": ["The anisotropy field is 2K/M, the magnetic hardness is √(K/μ₀M²), and the bound on the energy product is for a coercivity as large as that field.", "With so heavy an element, second variation can be a third off a self-consistent result.", "The anisotropy is for 0 K, and includes the dipolar energy. We haven't tested the orbital moments against measurements.", "An element's sites are numbered as they come in the structure.", "The remaining notes are on the crystal's structure and ground state.", "r²SCAN can give a metal moments that are too large, or that the real one lacks, and can choose the wrong order."], "values": {"anisotropy_constant_MJ_per_m3": 1.56, "anisotropy_energy_meV_per_magnetic_atom": 1.8, "easy_axis": "c", "direction_is_clear_of_the_k_point_error": true, "anisotropy_field_T": 18, "magnetic_hardness_parameter": 6.36, "bound_on_the_energy_product_kJ_per_m3": 10, "spin_magnetisation_T": 0.22, "orbital_moments_μB": {"spins along c": {"Mn": 0.003, "Si3": -0.007}, "spins along a": {"Mn": 0.009, "Si3": -0.004}}}, "structure": {"cell": {"a": 4.262, "c": 10.157}, "sites": [["Sr", "2g", 0, 0.5, 0.2536], ["Mn", "1a", 0, 0, 0], ["Pt", "1b", 0.5, 0.5, 0], ["Pt", "2g", 0, 0.5, 0.619], ["Si", "1c", 0.5, 0.5, 0.5], ["Si", "1d", 0, 0, 0.5], ["Si", "2g", 0, 0.5, 0.8695]], "relaxed_in": "r²SCAN", "starting_structure": "a calculated one from the Alexandria database"}, "ground_state": {"method": "r²SCAN", "program": "dft", "energy_above_hull_meV_per_atom": 36, "magnetic_order": "ferromagnetic"}, "notes_on_the_results": {"notes": ["Spin–orbit coupling is added to the collinear state by second variation. In r²SCAN the spin moments within atomic spheres are Mn 3.60, Si3 −0.11 μB.", "The easy axis is c. Spins at right angles to it, along a, cost 1.80 meV per magnetic atom more, so K = 1.56 MJ/m³, to within about 0.27 from the k-points and how they are summed.", "In meV per magnetic atom, the energy along a less that along c is made of +1.75 from spin–orbit coupling in second variation with smearing, +0.08 from removing the smearing and −0.03 from the dipolar fields between the atoms (without a sample's shape). Half the change in each element's spin–orbit energy is Sr +0.09, Mn +0.56, Pt +0.77, Si −0.01. That splits what two elements cause together equally between them, and would add up to the first part if second order were exact.", "Orbital moments are means over a site's atoms, projected on orthogonalised (Löwdin) atomic orbitals, in second variation, and positive where parallel to the atom's spin.", "The dipolar part is summed over the spin density of the run without spin–orbit coupling. It leaves out each atom's field on itself, taking an atom to be all the points that lie nearest to it.", "In its projected form, r²SCAN sees the spin density only along the direction that is being tested, so a tilt of the spins away from that direction has no exchange field.", "The finest k-mesh has 5,832 points. The directions' energies are summed on it by tetrahedra, which have no smearing but converge more slowly with the k-mesh. The density, the spin and orbital moments and the elements' shares have a Gaussian smearing of 0.1 eV. The PAW data and the cutoff, of 627 eV, are the defaults of the DFT code."]}, "run_times": {"this_property": ["r²SCAN single point (10 atoms, 216 k-points, spin-polarised): 50 s on 4 vCPUs (Intel Xeon).", "NumPy and SciPy, dipolar sum over the spin density: 8 s on 4 vCPUs (Intel Xeon).", "r²SCAN single point with force-theorem magnetic anisotropy, continued from the converged state, 2 runs (10 atoms, 216 k-points, spin-polarised): 5.2 min (1,728-point k-mesh for the non-self-consistent bands) and 11 min (5,832-point k-mesh for the non-self-consistent bands) on 4 vCPUs (Intel Xeon).", "Together these used 70 vCPU-minutes."]}}